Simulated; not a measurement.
{"formula": "Rh2Ti4S9", "space_group": "P-3c1", "property": "electric field gradients and quadrupole couplings", "method": {"name": "r²SCAN", "program": "dft", "known_error": "In our tests on 74 crystals, 83 quadrupole couplings of various elements lay typically 10% from the measured ones, and within 25% four times in five, though small ones can be far off."}, "notes": ["The gradients are for atoms at rest. Vzz is the tensor's principal value of largest size. A coupling is the size of eQVzz/h, for the isotope's tabulated quadrupole moment Q (Stone, IAEA, INDC(NDS)-0833, 2021). A site's number counts its element's sites in the structure's order."], "caution": "Some of these results are doubtful; see the notes after them.", "values": {"sites": {"Rh": {"Vzz_1e21_V_per_m2": -0.2, "asymmetry": 0.42}, "Ti1": {"Vzz_1e21_V_per_m2": -1.62, "asymmetry": 0.01, "Vzz_axis": "along c", "isotope": "49Ti", "quadrupole_coupling_size_MHz": 9.68, "highest_NQR_line_MHz": 2.07}, "Ti2": {"Vzz_1e21_V_per_m2": -2.36, "asymmetry": 0.03, "Vzz_axis": "along c", "isotope": "49Ti", "quadrupole_coupling_size_MHz": 14.1, "highest_NQR_line_MHz": 3.02}, "S1": {"Vzz_1e21_V_per_m2": -7.98, "asymmetry": 0.41, "isotope": "33S", "quadrupole_coupling_size_MHz": 13.4, "highest_NQR_line_MHz": 6.89}, "S2": {"Vzz_1e21_V_per_m2": 5.97, "asymmetry": 0.45, "isotope": "33S", "quadrupole_coupling_size_MHz": 10.0, "highest_NQR_line_MHz": 5.17}}}, "structure": {"cell": {"a": 5.96, "c": 16.875}, "sites": [["Rh", "4c", 0, 0, 0.1584], ["Ti", "4d", "1/3", "2/3", 0.0027], ["Ti", "4d", "1/3", "2/3", 0.3264], ["S", "6f", 0.3174, 0, 0.25], ["S", "12g", 0.0019, 0.3442, 0.9147]], "relaxed_in": "r²SCAN", "starting_structure": "a calculated one from the Alexandria database"}, "ground_state": {"method": "r²SCAN", "program": "dft", "energy_above_hull_meV_per_atom": 81, "magnetic_order": "none"}, "notes_on_the_results": {"notes": ["At Rh, S1 and S2, a coarser mesh of k-points may change the gradient by up to a quarter, or by 0.04 × 10²¹ V/m² where it is small.", "The remaining notes are on the crystal's structure and ground state.", "The crystal's relaxation began in space group C2/c with 30 atoms in the primitive cell, and ended within 0.03 Å of the higher symmetry of space group P-3c1."]}, "run_times": {"this_property": ["r²SCAN single point with electric field gradients, 2 runs (30 atoms): 24 s (120 k-points) and 44 s (225 k-points) on 16 vCPUs (Intel Xeon)."]}}